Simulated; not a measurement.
{"formula": "HgAl2Se4", "space_group": "I-4", "property": "point defect", "of": {"defect": "Al vacancy", "site": ["Al", "2b", 0, 0, 0.5]}, "method": {"name": "HSE06 supercell at one k-point, with the atoms held where r²SCAN left them after a search in PBEsol, and corrected for its size", "program": "VASP 6.6.1, with our DFT code for the band gap and the permittivities, and pydefect 0.10.1 for the correction", "known_error": "This sort of defect wasn't checked systematically, but donors' levels deeper than 0.1 eV were 0.3 eV from measured ones on average, and anion vacancies' 0.5 eV; it binds localised holes less deeply than our study in r²SCAN, by up to 2 eV in the widest gaps."}, "notes": ["The remaining notes are on the crystal's structure and ground state.", "The gap in r²SCAN is typically 20 to 30% too narrow, by our tests.", "With spin–orbit coupling a gap in r²SCAN is usually too narrow, so it needn't be nearer the real one than the gap without."], "caution": "Some of these results are doubtful; see the notes after them.", "values": {"host_band_gap_eV": 2.41, "stable_charges": [3, 2, 1, -1, -2, -3], "further_charges_may_be_stable": true, "transition_levels": [{"charges": "+3/+2", "above_valence_band_eV": 0.71, "below_conduction_band_eV": 1.7}, {"charges": "+2/+1", "above_valence_band_eV": 0.85, "below_conduction_band_eV": 1.56}, {"charges": "+1/-1", "above_valence_band_eV": 1.43, "below_conduction_band_eV": 0.98}, {"charges": "-1/-2", "above_valence_band_eV": 1.44, "below_conduction_band_eV": 0.97}, {"charges": "-2/-3", "above_valence_band_eV": 1.75, "below_conduction_band_eV": 0.66}]}, "structure": {"cell": {"a": 5.811, "c": 10.819}, "sites": [["Hg", "2a", 0, 0, 0], ["Al", "2b", 0, 0, 0.5], ["Al", "2c", 0, 0.5, 0.25], ["Se", "8g", 0.2279, 0.2307, 0.6377]], "relaxed_in": "r²SCAN", "starting_structure": "a measured one from the Crystallography Open Database"}, "ground_state": {"method": "r²SCAN", "program": "our DFT code", "energy_above_hull_meV_per_atom": 0, "magnetic_order": "none"}, "notes_on_the_results": {"notes": ["Charges from +3 to −3 were calculated, in a supercell of 56 atoms whose images lie 11.6 Å apart. There, at one mean-value k-point, away from Γ, VASP relaxed 41 defect structures with PBEsol, and then, with r²SCAN, the best at each charge that the defect held. A relaxation stops, often at its first step in the second functional, once it is predicted to gain under 4 meV more in the first or 8 meV in the second, and that gain is counted. One that runs out of steps may have up to 50 meV left. The size correction (after Kumagai and Oba) uses a static permittivity of 10.0 to 11.5 by axis. Of two sites it is on the one that is lowest at a charge of −3, by 0.15 eV in PBEsol. Its other charges were started only there, and on another site its levels may differ.", "VASP then ran HSE06 on eight of the defect's structures and on the perfect cell, with the atoms held. Those are the states that were stable in r²SCAN or might become so, and the hybrid hasn't tested any other charge. The valence-band top is the perfect cell's highest level, moved by r²SCAN's step from its k-point to the true top, and the gap of 2.4 eV is HSE06's by our DFT code. These values leave out spin–orbit coupling, which narrows the ground state's gap by 0.12 eV.", "As the Fermi level rises through the gap, the defect's charge goes from +3 to +2, then +1, then −1, then −2, then −3. (+3/+2) lies 0.71 eV above the valence-band top and 1.70 eV below the conduction-band bottom. (+2/+1) lies 0.85 eV above the valence-band top and 1.56 eV below the conduction-band bottom. (+1/−1) lies 1.43 eV above the valence-band top and 0.98 eV below the conduction-band bottom. It takes more than one electron at once, but there the charge 0 lies 0.03 eV higher, so near that a negative U isn't shown. (−1/−2) lies 1.44 eV above the valence-band top and 0.97 eV below the conduction-band bottom. (−2/−3) lies 1.75 eV above the valence-band top and 0.66 eV below the conduction-band bottom.", "Counting from the valence-band top, the study from r²SCAN's energies, in the same gap, has (+3/+2) at 0.62 eV; (+2/+1) at 0.91 eV; (+1/−1) at 1.18 eV; (−1/−2) unsettled at 1.35 eV; (−2/−3) at 1.92 eV. That study's energy at a charge of −2 isn't plain r²SCAN's, whose self-interaction tends to spread a carrier. The trapped hole's energy is taken from its orbital, as calculated in the same structure without that carrier.", "At a charge of −3, its 4 nearest Se (at first 2.40 Å away) move about 0.1 Å inwards. At a charge of −2, with one unpaired electron and 56% of the atoms' spin on one Se, its 4 nearest Se (at first 2.40 Å away) move by up to 0.4 Å inwards. At a charge of −1, with two unpaired electrons and 83% of the atoms' spin on four Se, its 4 nearest Se (at first 2.40 Å away) move by up to 0.4 Å inwards. At a charge of +1, one Se atom nearby moves 2.0 Å towards the site, and then has 2 Se at 2.39 Å. At a charge of +2, with one unpaired electron and 88% of the atoms' spin on four Se, one Se atom nearby moves 2.6 Å, into the empty site, and then has 3 Se at 2.49 to 2.55 Å.", "With self-interaction taken out, the study in r²SCAN traps a hole 1.92 eV from the valence-band top, at a charge of −2. Methods can differ by half an eV or more on such a carrier, even on one structure.", "At a charge of +3 and −1 at least one starting structure didn't settle, or rearranged the whole cell, and is left out. At a charge of −1 or above, the vacancy's holes can bond the anions around it in many ways. So further starting structures brought those anions together, or moved one towards the empty site. The most promising new structures, if any, were also relaxed in r²SCAN, and count where it finds them clearly lower. A still lower one isn't ruled out.", "Each charge's spin was chosen at a k-point that splits degenerate levels, and in PBEsol unless another came close there, so a higher one may be the true one. At a charge of +2 it has in effect become Se on Al's site beside a vacancy of Se. No barrier to that change was calculated, so a plain vacancy may persist, with other levels. Only the nearest neighbours are listed, so longer bonds may be left out.", "The study in r²SCAN has these doubts, which the hybrid hasn't tested. With the Fermi level at the conduction-band bottom, Hg on Al's site and a distant vacancy of Hg together cost 1.0 eV less, so there this vacancy may turn into such a pair.", "The charge +2 is stable by only 0.07 eV, which is within this method's error, so it may not be stable at all. HSE06 often makes so wide a gap too narrow, by a few tenths of an eV or, in the widest, by over 2 eV, so levels may lie further from one edge or both than is given, and one just inside the true gap may be missed.", "The remaining notes are on the crystal's structure and ground state.", "Learned potentials relaxed some other structures of this formula and put them higher, and DFT didn't calculate them, so one may still be lower."]}, "run_times": {"this_property": ["Our DFT code, r²SCAN single point (7 atoms, 4×4×4 k-mesh): 8 s on 4 vCPUs (Intel Xeon).", "Our DFT code, HSE06 single point with band energies (7 atoms, 4×4×4 k-mesh, bands at 1 k-point): 36 s on 16 vCPUs (Intel Xeon).", "Our DFT code, r²SCAN single point with band energies (7 atoms, 5×5×5 k-mesh, bands at 4 k-points): 9 s on 4 vCPUs (Intel Xeon).", "Our DFT code, r²SCAN DFPT Γ-point phonons, permittivity and Born charges with their ground state (7 atoms, 75 k-points, 7×7×7 k-mesh for the density and further k-points of its own for the field's response): 49 s on 16 vCPUs (AMD EPYC).", "pydefect, finite-size charge corrections, 63 runs: 2 to 4 s each on 4 vCPUs, summing to 2.4 min.", "Its runs, timed or not, include those on the perfect crystal, and the semilocal search for the defect's structures."]}}